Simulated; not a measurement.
{"formula": "CaBiSbO6", "space_group": "P-31c", "property": "electric field gradients and quadrupole couplings", "method": {"name": "r²SCAN", "program": "dft", "known_error": "In our tests on 74 crystals, 83 quadrupole couplings of various elements lay typically 10% from the measured ones, and within 25% four times in five, though small ones can be far off."}, "notes": ["The gradients are for atoms at rest. Vzz is the tensor's principal value of largest size. A coupling is the size of eQVzz/h, for the isotope's tabulated quadrupole moment Q (Stone, IAEA, INDC(NDS)-0833, 2021, and for Bi arXiv:2503.19488). The gradients are calculated with harder PAW data than usual, which can change the gradients at elements other than Bi by about a tenth.", "Spin–orbit coupling is left out, which can move the gradients at and beside Bi and Sb. In our tests it moved some heavy elements' by next to nothing, and Bi's in Bi₂Se₃ by over half.", "The remaining notes are on the crystal's structure and ground state.", "The gap in r²SCAN is typically 20 to 30% too narrow, by our tests."], "structure": {"cell": {"a": 5.399, "c": 10.014}, "sites": [["Ca", "2b", 0, 0, 0], ["Bi", "2c", "1/3", "2/3", 0.25], ["Sb", "2d", "2/3", "1/3", 0.25], ["O", "12i", 0.0154, 0.3719, 0.6386]], "relaxed_in": "r²SCAN", "starting_structure": "a calculated one from the Alexandria database"}, "values": {"sites": {"Ca": {"Vzz_1e21_V_per_m2": -0.35, "asymmetry": 0.0, "isotope": "43Ca", "quadrupole_coupling_size_MHz": 0.344, "highest_NQR_line_MHz": 0.074}, "Bi": {"Vzz_1e21_V_per_m2": 16.4, "asymmetry": 0.0, "Vzz_axis": "along c", "isotope": "209Bi", "quadrupole_coupling_size_MHz": 168, "highest_NQR_line_MHz": 27.9}, "Sb": {"Vzz_1e21_V_per_m2": 4.53, "asymmetry": 0.0, "isotope": "121Sb", "quadrupole_coupling_size_MHz": 59.5, "highest_NQR_line_MHz": 17.9}, "O": {"Vzz_1e21_V_per_m2": -10.2, "asymmetry": 0.73, "isotope": "17O", "quadrupole_coupling_size_MHz": 6.3, "highest_NQR_line_MHz": 1.74}}}, "ground_state": {"method": "r²SCAN", "program": "dft", "energy_above_hull_meV_per_atom": 40, "magnetic_order": "none"}, "notes_on_the_results": {"notes": ["By Löwdin's projections, Bi's p orbital along the axis of Vzz holds 0.54 electrons, and the two across it 0.56 each on average. These counts move charge from anions to cations, so they compare only between sites with like neighbours, and to about 0.03 electron. In our tests an imbalance of under 0.2 electron followed the gradient poorly."]}, "run_times": {"this_property": ["r²SCAN single point with electric field gradients (18 atoms, 196 k-points, 800 eV cutoff): 32 s on 4 vCPUs (AMD EPYC).", "r²SCAN single point (18 atoms, 196 k-points): 18 s on 4 vCPUs (AMD EPYC).", "Together these used 3.3 vCPU-minutes."]}}